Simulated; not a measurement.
{"material": "amorphous Sn₇₅Zr₁₁In₉Zn₅ oxide", "nominal_atomic_percent": {"In": 3.1, "O": 65.58, "Sn": 25.82, "Zn": 1.72, "Zr": 3.79}, "how_its_cells_were_made": "The learned potential PET-MAD-S 1.6 cooled 6 melts of about 100 atoms (starting temperature 3300 to 4000 K) at 72 to 260 K/ps, with its pressure corrected to DFT's, to 45% of their starting temperature, and then to 300 K in a few ps. VASP, in r²SCAN+rVV10 without spin, then relaxed each glass's atoms and volume at 0 K. Springs kept the hot anions from pairing. So fast a quench leaves more disorder than a real glass has, and the composition may really crystallise or unmix.", "cell": "Number 5 of 6. One cell's values scatter about the glass's.", "atoms_in_the_cell": {"In": 4, "O": 67, "Sn": 26, "Zn": 1, "Zr": 4}, "structure": {"method": "A learned potential's quench, last relaxed in r²SCAN+rVV10 by our DFT code.", "cubic_cell_side_angstrom": 10.926, "positions_angstrom": {"In": [[7.71, 7.88, 4.31], [7.37, 10.24, 6.42], [10.26, 7.11, 5.88], [0.27, 9.93, 0.59]], "O": [[7.3, 3.25, 5.2], [1.31, 0.85, 1.13], [7.16, 6.05, 8.25], [3.6, 10.88, 4.35], [9.97, 8.18, 0.83], [1.21, 10.6, 3.88], [7.58, 8.5, 2.2], [1.85, 8.92, 10.28], [9.98, 5.51, 7.46], [8.17, 10.01, 4.36], [10.88, 9.85, 6.01], [10.48, 8.21, 8.41], [1.89, 2.67, 3.73], [1.46, 8.53, 1.94], [7.0, 0.02, 0.4], [8.61, 6.16, 5.11], [10.52, 3.67, 9.42], [4.21, 2.59, 5.31], [4.34, 1.78, 2.42], [8.56, 9.62, 9.11], [7.06, 4.06, 9.96], [8.99, 6.31, 10.03], [6.33, 5.88, 0.9], [4.02, 10.02, 6.76], [1.32, 7.42, 6.43], [10.86, 0.38, 9.79], [4.31, 6.33, 6.28], [3.56, 0.88, 8.6], [6.44, 6.31, 3.66], [1.53, 5.88, 9.03], [3.08, 8.36, 4.8], [9.3, 2.1, 0.6], [9.06, 0.55, 6.93], [5.19, 2.01, 10.53], [0.97, 6.01, 3.76], [9.91, 1.29, 4.36], [7.53, 1.55, 2.84], [2.37, 3.27, 7.79], [5.88, 8.74, 5.11], [3.55, 8.04, 8.4], [3.45, 10.26, 1.74], [8.58, 8.34, 6.55], [2.08, 3.21, 10.46], [0.04, 2.93, 6.49], [3.88, 6.84, 10.78], [9.46, 3.7, 3.92], [6.87, 7.86, 10.22], [0.33, 3.3, 1.77], [6.14, 3.91, 2.92], [10.17, 8.17, 3.92], [6.36, 8.83, 7.82], [8.26, 2.96, 7.87], [5.18, 2.76, 7.83], [6.53, 0.44, 8.39], [3.46, 5.19, 3.8], [6.12, 0.8, 5.57], [1.66, 4.82, 5.97], [1.21, 5.81, 1.13], [5.79, 10.47, 2.68], [9.76, 10.73, 2.16], [4.37, 7.69, 2.35], [3.51, 4.54, 1.42], [9.11, 5.96, 2.28], [4.68, 9.86, 10.5], [4.23, 4.65, 9.59], [1.51, 9.86, 7.87], [2.3, 1.02, 6.26]], "Sn": [[7.74, 10.51, 2.3], [1.8, 4.44, 2.64], [2.17, 2.9, 5.72], [8.4, 7.67, 8.49], [0.26, 2.26, 10.84], [2.58, 5.28, 10.67], [0.71, 4.4, 7.83], [4.47, 1.09, 6.73], [5.04, 0.51, 0.97], [3.65, 2.73, 9.26], [6.58, 9.8, 9.67], [0.05, 7.12, 2.3], [10.36, 10.3, 8.05], [2.48, 0.86, 2.85], [9.57, 2.25, 2.56], [7.81, 4.81, 3.9], [5.85, 2.22, 4.03], [4.78, 8.14, 6.79], [6.69, 2.31, 9.03], [10.2, 10.22, 4.16], [1.54, 7.84, 8.47], [4.99, 5.58, 2.47], [3.19, 8.45, 0.83], [4.54, 9.25, 3.65], [2.63, 6.39, 5.18], [8.73, 4.65, 8.89]], "Zn": [[3.23, 10.01, 9.0]], "Zr": [[9.13, 2.41, 5.93], [2.06, 10.02, 5.75], [5.81, 5.89, 9.9], [8.2, 7.08, 0.91]]}}, "density": {"method": "The volume that VASP's r²SCAN+rVV10 gave after the learned potential's quench.", "known_error": "It was 4% from the measured density (root mean square) in 45 oxide glasses and dense films.", "g_per_cm3": 6.43}, "thermal_conductivity": {"method": "Calculated by the harmonic theory of Allen and Feldman, in r²SCAN+rVV10 without spin, by our plane-wave PAW DFT code. That relaxed the cell's atoms again at its volume, to 0.003 eV/Å, and found its force constants by perturbation theory, at 500 eV and Γ. They were interpolated to 4×4×4 wavevectors, with the long-ranged forces of the Born charges. A mode's diffusivity sums its couplings to the others by the heat flux, and we gave that sum's delta function a Gaussian's standard deviation of 1.1 meV, which is four spacings of the lower half of the modes. The modes have Bose–Einstein statistics, and the structure is frozen at every temperature. Anharmonicity, the long free paths of sound waves, any electrons' heat and a film's interfaces are left out.", "known_error": "It usually reads low, and it failed its check on films. For about 55 bulk oxide glasses at room temperature, it gave a median 0.8 of the measured value, and 0.65 to 1.1 for eight in ten. About a quarter of those were measured as diffusivities, which we multiplied by our own heat capacities. For 19 oxide and nitride films the median was 0.8 too, but that range was 0.5 to 1.6, and it predicted the changes between one laboratory's films no better than assuming none. In–Zn and In–Ga–Zn oxides read 0.45 to 0.75, and no oxide of Hf or Zr could be checked. Other temperatures are nearly unchecked, and the cold values can be much lower still, as Si₃N₄'s was at 100 K.", "at_300_k_w_per_m_k": 0.839, "along_x_y_and_z_at_300_k_w_per_m_k": [0.83, 0.891, 0.796], "by_temperature_w_per_m_k": {"100 K": 0.43, "150 K": 0.59, "200 K": 0.703, "250 K": 0.783, "300 K": 0.839, "400 K": 0.908, "500 K": 0.946, "600 K": 0.968}}, "dielectric_response": {"method": "Perturbation theory in r²SCAN+rVV10 by our DFT code, on a shifted 2×2×2 mesh, with the ions' part from the harmonic modes at Γ. One soft mode can dominate that part in a cell.", "known_error": "These weren't themselves checked against measurements. In 356 oxide cells both constants were a median 2% above those of a method in VASP, whose static constant erred by about 25% against measured oxides. That one was 1.6 to 1.8 times too high for five of nine films with much La or Zr, and only 0.4 to 0.6 of the four highest measured constants, those of Nb₂O₅, SrTa₂O₆, LaLuO₃ and a bismuth borate.", "electronic_dielectric_constant": 4.29, "static_dielectric_constant": 14.7, "mean_born_charges_e": {"In": 3.49, "O": -2.14, "Sn": 4.14, "Zn": 2.21, "Zr": 4.97}}, "notes_on_the_results": {"remarks": ["1 of the 6 melts showed Bragg peaks at first, and ended amorphous only when cooled again, faster."]}, "run_times": ["r²SCAN+rVV10 relaxation, perturbation theory with a field and Allen–Feldman sums in our DFT code (102 atoms): 662 s on 16 vCPUs (AMD EPYC)."]}